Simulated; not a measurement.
{"formula": "Au3Zn4", "space_group": "R-3m", "property": "Bader charges", "method": {"name": "r²SCAN, with Bader's analysis of the density", "program": "our DFT code", "known_error": "In our tests on over 100 crystals, our DFT code's and VASP's mean charges of an element differed by 0.01 e in the median, and by about 0.3 e at most, in perchlorates, where our DFT code's match a calculation with all the electrons."}, "notes": ["Sites are numbered by element in the order of the structure's list, and are given only where an element's atoms differ by 0.05 e or more.", "A Bader charge is not an oxidation state: in a salt it's usually smaller, and in an alloy it also counts how the atoms share the space.", "Our own script averages the atoms' charges, and gives any maximum of the density on a bond between two like atoms of a non-metal or metalloid to those atoms.", "Electrons between the atoms, as in an electride, count as an atom's unless the density has a maximum there.", "The values leave out spin–orbit coupling."], "values": {"mean_charges_e": {"Au": -0.76, "Zn": 0.57}, "charges_of_unlike_sites_e": {"Au1": -0.6, "Au2": -0.83}, "mean_basin_volumes_Å3": {"Au": 21.5, "Zn": 13.1}}, "structure": {"cell": {"a": 4.368, "c": 21.203}, "sites": [["Au", "3a", 0, 0, 0], ["Au", "6c", 0, 0, 0.2481], ["Zn", "6c", 0, 0, 0.1282], ["Zn", "6c", 0, 0, 0.3807]], "relaxed_in": "r²SCAN", "starting_structure": "a calculated one from the Alexandria database"}, "ground_state": {"method": "r²SCAN", "program": "our DFT code", "energy_above_hull_meV_per_atom": 8, "magnetic_order": "none"}, "run_times": {"this_property": ["Our DFT code, r²SCAN single point with Bader charges (7 atoms, 864 k-points): 26 s on 4 vCPUs (Intel Xeon)."]}}